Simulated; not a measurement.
{"title": "On bare anatase TiO₂(101), SF₄ hands one F to one Ti atom, while the rest of it bonds to an O atom", "sort": "barrier of a ligand's transfer to an oxide", "process": "A model of a step in thermal atomic layer etching. Materials and reagents are varied systematically, so this pair needn't be a known or workable etch.", "equation": "O* + SF₄ → O–SF₃* + F*", "notation": "A star marks what is bound to the surface. Each gas is the one written molecule, though some would condense or form dimers, as those of Al and Ga do strongly.", "surface": "bare anatase TiO₂(101). The reacting atom is one of the top Ti atoms, chosen for its low coordination. It starts with 5 O as neighbours. Only paths that hand the ligand to that atom were searched.", "series": [{"series": "On oxides, SF₄ hands one F to a metal atom, while the rest of it bonds to an O atom", "what_changes": "the surface", "here": "bare anatase TiO₂(101)"}, {"series": "On bare anatase TiO₂(101), a reagent hands one F to one Ti atom, while the rest of it bonds to an O atom", "what_changes": "the reagent", "here": "SF₄"}, {"series": "On bare anatase TiO₂(101), MF₄ hands one F to one Ti atom, while the rest of it bonds to an O atom", "what_changes": "the central atom M", "here": "S"}], "method": {"slab": "The slab was cut from the bulk crystal, with 4 corrugated layers, of which the lowest is held. Its back is bare and relaxed. For this record DFT relaxed all but the 48 held atoms of the slab's 192 (Ti₆₄O₁₂₈), in a periodic cell of 12.73 by 12.73 Å at 107° (1.55 nm²) that is 30 Å high.", "dft": "Plane-wave PAW DFT, with a cutoff of 570 eV (around which the plane waves fade out), the Γ point alone, Gaussian smearing of 0.02 eV and a dipole correction. Each gas is one molecule in a box, at the same cutoff. Structures were converged on r²SCAN+rVV10's own forces, to 0.03 eV/Å unless a doubt says otherwise, by our optimiser, in which a learned potential only chooses the next point. Each energy is then a single point with a search for lower electronic states, magnetic ones included. The values in HSE06-D3(BJ), rev-vdW-DF2, RPBE and ωB97M-V are such single points on r²SCAN+rVV10's structures, and not those methods' own minima or saddles. RPBE has no dispersion term, so can put a state that dispersion binds, as it does a large adsorbed molecule, far too high.", "search": "Paths were searched with the potential PET-MAD (PET-MAD-S 1.6, learned from r²SCAN without spin), with D3(BJ) added. From 32 choices of reacting atoms it relaxed 195 poses with the bonds half made, tried to climb from 32 of them to saddles, and drove the bonds from 20 other starts, and found 37 paths, repeats included. The choices were of these sorts: S goes to a bridging O of the same Ti atom; S goes to a bridging O that isn't bonded to that Ti atom. One of the lowest paths was then tried in DFT. A lower path, or another reaction altogether, may exist. Any barrier between the gas and the path's start wasn't searched for in DFT.", "zero_point_terms": "They are harmonic, from the vibrations of 14 atoms at and around the reacting bonds, with all the others held."}, "known_errors": ["This sort of step hasn't been checked against measurements on surfaces.", "A search with twice the effort and another seed led DFT to a highest saddle or a product over 0.1 eV lower in 8 of 28 repeated cases (by up to 1.19 eV), and to another sort of outcome in 3. On bare oxides alone, it found a lower one in 4 of 7. A finer k-mesh changed 14 cases' energies by 0.003 eV on average (0.4% of their mean size), and by at most 0.01.", "Molecules and crystals passed our check of the changes between like cases, against measured or tabulated enthalpies, which include the vibrations that these energies lack. r²SCAN+rVV10's mean errors, with their shares of the enthalpies' mean size, were 0.17 eV (5%) for 19 sublimations of halides, 0.10 eV (9%) for 13 gaseous dimers and adducts, 0.31 eV (33%) for 9 gas reactions that each exchange two to four F for Cl (half of it from InF₃ alone) and 0.33 eV (35%) for 4 reactions that form gaseous acetylacetonates. In the first two groups its values mostly lie above the enthalpies. On r²SCAN+rVV10's structures the four shares were 4, 8, 50 and 52% in HSE06-D3(BJ); 11, 10, 39 and 46% in rev-vdW-DF2; 43, 42, 41 and 53% in RPBE; 4, 5, 35 and 24% in ωB97M-V.", "Energies are electronic ones, extrapolated to no smearing, with no zero-point, thermal or entropy terms and no spin–orbit coupling. They hold for this slab and coverage, and the slab's size wasn't varied for this case.", "Products in which the halogen has also taken the site of one of the surface's O weren't sought, so the series leave out the few that turned up. "], "doubts": ["Some of these results are doubtful; see the notes after them."], "reacting_bonds": {"site_and_mechanism": "S goes to a bridging O that isn't bonded to that Ti atom", "bonds_to_form": ["F194–Ti181", "S193–O186"], "bonds_to_break": ["S193–F194"]}, "outcome": "No barrier was found along this path. DFT followed it downhill to the reacted state. It starts 0.28 eV below the reactants apart, with the gas's nearest atom 3.3 Å from one of the surface's. The gas can also stay whole, as the adsorbed complex, and the barrier from that is unknown.", "values": [{"quantity": "barrier from the path's start to its end", "definition": "No saddle was found, in r²SCAN+rVV10. The other methods didn't test that.", "eV": {"r²SCAN+rVV10": 0.0}}, {"quantity": "adsorption energy", "definition": "The energy of the adsorbed complex less that of the reactants apart. It's negative where the gas binds, before it reacts. Only places near the reacting sites were searched.", "eV": {"r²SCAN+rVV10": -1.11, "HSE06-D3(BJ)": -0.95, "rev-vdW-DF2": -0.9, "RPBE": 0.03, "ωB97M-V": -1.02}, "agreement": "The slab's 4 methods with dispersion agree on the sign, and span 0.21 eV, or 19% of r²SCAN+rVV10's value.", "zero_point_term_to_add_eV": {"r²SCAN+rVV10": 0.01}}, {"quantity": "reaction energy", "definition": "The energy of the path's end less that of the reactants apart. It's negative where the step releases energy. The product is the minimum in which this path ends, and may not be the lowest.", "eV": {"r²SCAN+rVV10": -1.08, "HSE06-D3(BJ)": -1.01, "rev-vdW-DF2": -0.87, "RPBE": -0.18, "ωB97M-V": -1.03}, "agreement": "The slab's 4 methods with dispersion agree on the sign, and span 0.21 eV, or 19% of r²SCAN+rVV10's value. RPBE, without dispersion, has the same sign as r²SCAN+rVV10.", "zero_point_term_to_add_eV": {"r²SCAN+rVV10": 0.01}}, {"quantity": "reaction energy to the lowest product found", "definition": "The same equation's energy, to a product that DFT relaxed from a given start, which came from a separate calculation of how this gas splits on this face. No path to that product is given. This case's series take this value. Its route or site: S goes to a bridging O of the same Ti atom. In it O173 is bonded to S193, Ti179 and Ti181; Ti181 is bonded to O149, O189, O175, O164, F196 and O173; S193 is bonded to O173, F195, F197 and F196; F194 is bonded to Ti178. In that product the ligand is mainly on another metal atom than the reacting one.", "eV": {"r²SCAN+rVV10": -1.7, "HSE06-D3(BJ)": -1.47, "rev-vdW-DF2": -1.45, "RPBE": -0.65, "ωB97M-V": -1.59}, "agreement": "The slab's 4 methods with dispersion agree on the sign, and span 0.25 eV, or 15% of r²SCAN+rVV10's value. RPBE, without dispersion, has the same sign as r²SCAN+rVV10."}], "states": {"about": "All of these are r²SCAN+rVV10's, unless a key names another method. An atom's number is its place in the cell, and a bonded neighbour is any atom within about 1.3 times the sum of the covalent radii, which at a saddle can be a mere contact. Energies count from the surface before the step, with any arriving gas far away. A slab's gap and edges are those of the whole thin slab at its k-points, surface states and underside included, so they aren't the material's own. Where a molecule has no bound empty level, its LUMO is a state of its box. The dipole is the whole cell's, and is positive where its positive end is on top.", "in_order": [{"state": "the surface before the step", "is": "a minimum", "bonded_neighbours_Å": {"Ti181": "O149 1.77, O189 1.82, O173 1.97, O175 1.97, O164 2.03", "O186": "Ti178 1.82, Ti154 1.84"}, "bader_charges_e": {"Ti181": 2.29, "O186": -1.04}, "gap_eV": {"r²SCAN+rVV10": 2.84, "HSE06-D3(BJ)": 3.98}, "band_edges_from_the_vacuum_eV": {"r²SCAN+rVV10": {"highest_filled": -7.83, "lowest_empty": -4.99}, "HSE06-D3(BJ)": {"highest_filled": -8.55, "lowest_empty": -4.58}}, "dipole_e_Å": 0.01}, {"state": "the arriving gas", "is": "a molecule of SF₄", "lengths_Å": {"S193–F194": 1.66}, "bonded_neighbours_Å": {"S193": "F196 1.56, F197 1.56, F195 1.66, F194 1.66", "F194": "S193 1.66"}, "bader_charges_e": {"S193": 2.69, "F194": -0.66}, "homo_lumo_gap_eV": {"r²SCAN+rVV10": 5.68, "HSE06-D3(BJ)": 7.03}}, {"state": "the adsorbed complex", "is": "a minimum off the path, the lowest that was found with the gas whole, which may lie at another site", "energy_eV": -1.11, "lengths_Å": {"S193–F194": 2.13, "F194–Ti181": 1.95, "S193–O188": 2.46}, "bonded_neighbours_Å": {"Ti181": "O189 1.81, O149 1.92, O173 1.98, O175 1.98, O164 2.11, F194 1.95", "O188": "Ti180 1.85, Ti156 1.91", "S193": "F196 1.55, F197 1.56, F195 1.58, F194 2.13", "F194": "Ti181 1.95, S193 2.13"}, "bader_charges_e": {"Ti181": 2.37, "O188": -1.1, "S193": 2.69, "F194": -0.68, "sum over the atoms from the gas": -0.03}, "gap_eV": {"r²SCAN+rVV10": 2.83, "HSE06-D3(BJ)": 3.97}, "dipole_e_Å": 0.15}, {"state": "the path's start", "is": "no minimum, but the point from which DFT's free relaxation began, as the potential's search placed it", "energy_eV": -0.28, "lengths_Å": {"F194–Ti181": 3.5, "S193–O186": 3.3, "S193–F194": 1.69}}, {"state": "the path's end", "is": "a minimum", "energy_eV": -1.08, "lengths_Å": {"F194–Ti181": 1.8, "S193–O186": 1.76, "S193–F194": 2.79}, "bonded_neighbours_Å": {"Ti181": "F194 1.80, O189 1.81, O175 1.96, O173 2.02, O149 2.07, O164 2.13", "O186": "S193 1.76, Ti178 1.97, Ti154 2.08", "S193": "F196 1.56, F195 1.58, F197 1.65, O186 1.76", "F194": "Ti181 1.80"}, "bader_charges_e": {"Ti181": 2.38, "O186": -1.17, "S193": 2.59, "F194": -0.65, "sum over the atoms from the gas": -0.08}, "gap_eV": {"r²SCAN+rVV10": 2.85, "HSE06-D3(BJ)": 3.98}, "dipole_e_Å": -0.24}]}, "structures": {"about": "Positions in Å of the reacting groups and the atoms that hold them, with the vacuum along +z. The minima and saddles are r²SCAN+rVV10's. The slab is periodic in its plane, so two bonded atoms may be printed a cell apart.", "the path's start": "O149 4.03 8.75 16.45; Ti154 5.56 5.28 17.41; O164 6.37 7.03 17.40; O173 4.08 6.37 18.16; O175 6.32 9.41 18.16; Ti178 7.80 3.63 17.93; Ti181 4.79 8.19 17.96; O186 6.52 4.59 18.82; O189 3.50 9.14 18.82; S193 6.53 5.66 21.94; F194 5.90 6.94 21.03; F195 7.23 4.56 22.96; F196 7.90 6.41 21.90; F197 5.88 6.33 23.20", "the path's end": "O149 4.00 8.77 16.53; Ti154 5.45 5.41 17.21; O164 6.34 7.05 17.35; O173 4.03 6.36 18.05; O175 6.32 9.46 18.13; Ti178 7.82 3.61 17.85; Ti181 4.84 8.20 18.34; O186 6.47 4.64 18.85; O189 3.45 9.21 18.90; S193 5.97 4.93 20.51; F194 5.41 7.61 19.94; F195 6.48 3.47 20.83; F196 7.31 5.71 20.72; F197 5.67 5.12 22.12"}, "notes_on_the_results": {"doubts": ["In the adsorbed complex a ligand has all but passed to the reacting atom, so the adsorption energy includes most of its transfer."]}, "run_times": ["search for a molecule's low forms with the learned potential OrbMol-v2 (5 atoms): 15 s on 8 vCPUs (AMD EPYC).", "search for the step's paths with the learned potential PET-MAD and D3(BJ) (197 atoms): 9,652 s on 16 vCPUs (AMD EPYC).", "r²SCAN+rVV10 relaxation, with the learned potential PET-MAD choosing the steps, 10 runs (192 to 197 atoms): 100 to 225 s each on 16 vCPUs (AMD EPYC, Intel Xeon, Intel Xeon 6975P-C).", "r²SCAN+rVV10 single point, with a search for lower electronic states, 12 runs (192 to 197 atoms): 195 to 749 s each on 16 vCPUs (AMD EPYC, Intel Xeon, Intel Xeon 6975P-C).", "r²SCAN+rVV10 relaxation of a molecule in the DFT code, with the learned potential PET-MAD choosing the steps (5 atoms): 18 s on 8 vCPUs (AMD EPYC).", "r²SCAN+rVV10 single point of a molecule in the DFT code, with a search for lower electronic states (5 atoms): 20 s on 8 vCPUs (AMD EPYC).", "r²SCAN+rVV10 search for saddles and their ends in the DFT code, with the learned potential PET-MAD choosing the steps (197 atoms): 634 s on 16 vCPUs (AMD EPYC).", "search for the lowest product with the learned potential PET-MAD and D3(BJ) (197 atoms): 717 s on 16 vCPUs (Intel Xeon).", "rev-vdW-DF2 single point, with a search for lower electronic states, 3 runs (192 to 197 atoms): 76 to 197 s each on 16 vCPUs (AMD EPYC, Intel Xeon 6975P-C).", "RPBE single point, with a search for lower electronic states, 3 runs (192 to 197 atoms): 65 to 125 s each on 16 vCPUs (AMD EPYC, Intel Xeon 6975P-C).", "HSE06-D3(BJ) single point, with a search for lower electronic states (197 atoms): 797 s on 16 vCPUs (AMD EPYC).", "ωB97M-V single point, with a search for lower electronic states (197 atoms): 5,016 s on 16 vCPUs (Intel Xeon).", "rev-vdW-DF2 single point of a molecule in the DFT code, with a search for lower electronic states (5 atoms): 12 s on 8 vCPUs (AMD EPYC).", "RPBE single point of a molecule in the DFT code, with a search for lower electronic states (5 atoms): 6 s on 8 vCPUs (AMD EPYC).", "HSE06-D3(BJ) single point of a molecule in the DFT code, with a search for lower electronic states (5 atoms): 25 s on 8 vCPUs (AMD EPYC).", "ωB97M-V single point of a molecule in the DFT code, with a search for lower electronic states (5 atoms): 76 s on 8 vCPUs (AMD EPYC).", "HSE06-D3(BJ) single point, with a search for lower electronic states (192 atoms): 24 s on one H200.", "ωB97M-V single point, with a search for lower electronic states (192 atoms): 51 s on one H200.", "rev-vdW-DF2 single points on 2 structures in the DFT code, with a search for lower electronic states (197 atoms): 167 s on 16 vCPUs (AMD EPYC).", "RPBE single points on 2 structures in the DFT code, with a search for lower electronic states (197 atoms): 252 s on 16 vCPUs (AMD EPYC).", "HSE06-D3(BJ) single points on 2 structures in the DFT code, with a search for lower electronic states (197 atoms): 47 s on one H200.", "ωB97M-V single points on 2 structures in the DFT code, with a search for lower electronic states (197 atoms): 119 s on one H200.", "r²SCAN+rVV10 force constants by finite differences in the DFT code, 3 runs (192 to 197 atoms): 1,077 to 1,501 s each on 16 vCPUs (AMD EPYC).", "r²SCAN+rVV10 force constants by finite differences in the DFT code (5 atoms): 120 s on 8 vCPUs (AMD EPYC).", "HSE06-D3(BJ) single point, with a search for lower electronic states (197 atoms): 26 s on one H100.", "ωB97M-V single point, with a search for lower electronic states (197 atoms): 68 s on one H100."]}